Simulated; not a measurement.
{"formula": "Eu3Co2In15", "space_group": "P4/mbm", "property": "plasma frequency and Fermi velocity", "method": {"name": "r²SCAN", "program": "The DFT code and BoltzTraP2 26.3.1", "known_error": "In our tests on 28 metals, its plasma frequencies missed the measured ones by 13% in the median and were mostly too high, most of all in the magnets Fe and FeSn, at 1.7 and 2.6 times the measured."}, "notes": ["The sums over the Fermi surface are at 300 K, without spin–orbit coupling. The plasma frequency is Drude's, unscreened. All electrons are taken to have one mean free path λ, which isn't calculated. Correlations that make electrons heavier are left out.", "These are the figures of the magnetic order that is given, and can change much with that order.", "The remaining notes are on the crystal's structure and ground state.", "r²SCAN puts Eu's filled 4f levels too high, which narrows the gap of a compound of divalent Eu or closes it, and its volume can be 5% too small. r²SCAN puts the magnetic metals Cr, Fe and Co too low in energy beside many of their compounds, so one that has been made can seem unstable, most of all where that element is among its competing phases.", "r²SCAN can give a metal moments that are too large, or that the real one lacks, and can choose the wrong order."], "caution": "Some of these results are doubtful; see the notes after them.", "structure": {"cell": {"a": 14.743, "c": 4.378}, "sites": [["Eu", "2a", 0, 0, 0], ["Eu", "4g", 0.1757, 0.6757, 0], ["Co", "4g", 0.379, 0.879, 0], ["In", "2d", 0, 0.5, 0], ["In", "4h", 0.2963, 0.7963, 0.5], ["In", "8i", 0.07, 0.2108, 0], ["In", "8j", 0.0023, 0.3484, 0.5], ["In", "8j", 0.0817, 0.845, 0.5]], "relaxed_in": "r²SCAN", "starting_structure": "a measured one from the Crystallography Open Database"}, "values": {"plasma_frequency_eV": 2.27, "rms_fermi_velocity_1e5_m_per_s": 3.43, "resistivity_times_mean_free_path_1e-16_ohm_m2": 35.8, "lowest_plasma_frequency_eV": 1.79, "highest_plasma_frequency_eV": 3.01, "resistivity_times_mean_free_path_along_best_axis_1e-16_ohm_m2": 21.6, "resistivity_times_mean_free_path_along_worst_axis_1e-16_ohm_m2": 53.4}, "ground_state": {"method": "r²SCAN", "program": "dft", "energy_above_hull_meV_per_atom": 3, "magnetic_order": "antiferromagnetic", "kind_of_order_is_decided_in_this_method": false}, "notes_on_the_results": {"notes": ["The plasma frequency is 1.79 eV in the ab plane and 3.01 along c, with a root mean square of 2.27. On their own k-mesh, these sums have 0.40 states per eV and atom at the Fermi level.", "The resistivity times λ is 53.4 × 10⁻¹⁶ Ω m² in the ab plane and 21.6 along c, with a harmonic mean of 35.8.", "These figures aren't quite converged: between the two densest k-meshes that were used, the lowest, the middle and the highest plasma frequency differ by 0.06, 0.06 and 0.10 eV, and their root mean square by 3%.", "A check of the slopes at some points suggests that the interpolation makes the plasma frequency about 4% too low.", "The remaining notes are on the crystal's structure and ground state.", "The magnetic order is undecided, since the lowest states are too close to rank with confidence."]}, "run_times": {"this_property": ["r²SCAN single point with band energies, 25 runs (80 atoms, 54 k-points, spin-polarised): from 4.6 min (bands at 12 k-points) to 35 min (bands at 108 k-points) on 16 vCPUs (Intel Xeon), summing to 8.9 h.", "BoltzTraP2, band interpolation and Boltzmann transport, 6 runs (80 atoms): from 3 s (66 bands, 24 irreducible k-points) to 13 s (66 bands, 576 irreducible k-points) on 4 vCPUs (AMD EPYC), summing to 34 s.", "Together these used 143 vCPU-hours."]}}